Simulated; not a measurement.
{"formula": "Zr2BiP", "space_group": "R3m", "property": "orbital make-up of the electronic states", "method": {"name": "r²SCAN, with Löwdin's projections of the states", "program": "our DFT code", "known_error": "In our tests on 61 crystals, our DFT code and VASP agreed within 0.05 eV on a centre and 1 point on a share nine times in ten, but another choice of orbitals often changes a share by 10 to 60% of itself, and typically moves a centre by 0.1 eV, or by 0.3 for an early metal's d and 0.7 for a metal's p."}, "notes": ["Our DFT code projects the states on free atoms' orbitals, made orthogonal by Löwdin's method, and our own script averages over energy, so counts and shares are approximate.", "A shell's centre is the mean energy of the middle 80% of its filled states, over all its element's atoms, and its marks are the means around their 10% and 90% points. Its count includes its share of the bonds, so a formally empty shell has one too.", "Energies are from the Fermi level, and states are counted down to −17 eV. A shell may have gaps between its marks, so its centre is a mean and needn't be a level. Weight in a distant band can pull a mark far out, and the centre too.", "Densities of states are of both spins, and are converged to about 5%, except beside narrow peaks and in dips. Those at the Fermi level are averaged over about 0.1 eV, so beside a steep edge they take in its tail.", "The rest of the states lies in shells that aren't named, such as most elements' outer s, or in no orbital, as between the atoms. Most metals' empty p shells aren't projected on, so their neighbours' counts and shares take in part of that weight.", "These states are calculated without spin–orbit coupling, which would split Bi 6p."], "caution": "The crystal's structure or ground state is in some doubt; see the notes after the results.", "values": {"filled_shells": {"Zr 4d": {"electrons_per_atom": 3.2, "centre_eV": -2.67, "lower_mark_eV": null, "upper_mark_eV": -0.7}, "Bi 6s": {"electrons_per_atom": 1.6, "centre_eV": -11.22, "lower_mark_eV": -12.1, "upper_mark_eV": -9.5}, "Bi 6p": {"electrons_per_atom": 3.6, "centre_eV": -2.8, "lower_mark_eV": -4.9, "upper_mark_eV": -1.0}, "P 3p": {"electrons_per_atom": 3.7, "centre_eV": -4.27, "lower_mark_eV": -5.4, "upper_mark_eV": -2.8}}, "states_at_the_fermi_level_per_eV_per_atom": 0.093, "mean_states_per_eV_per_atom_in_ranges_from_the_fermi_level": {"−1.5 to 0 eV": 0.51, "−0.3 to 0 eV": 0.074, "0 to 0.3 eV": 0.29, "0 to 1.5 eV": 0.59}, "shares_at_the_fermi_level_percent": {"Zr 4d": 86, "Bi 6p": 7, "P 3p": 2, "the rest": 5}, "states_at_the_fermi_level_per_eV_per_atom_of_its_element": {"Zr 4d": 0.16, "Bi 6s": 0.001, "Bi 6p": 0.026, "P 3p": 0.008}}, "structure": {"cell": {"a": 3.842, "c": 20.674}, "sites": [["Zr", "3a", 0, 0, 0], ["Zr", "3a", 0, 0, 0.2012], ["Bi", "3a", 0, 0, 0.4333], ["P", "3a", 0, 0, 0.6018]], "relaxed_in": "r²SCAN", "starting_structure": "a calculated one from the Alexandria database"}, "ground_state": {"method": "r²SCAN", "program": "our DFT code", "energy_above_hull_meV_per_atom": 44, "magnetic_order": "none"}, "notes_on_the_results": {"notes": ["Part of Zr 4d lies far down, among the s bands, which pull its lower mark down to −7.3 eV, so that isn't given as a value.", "Within 1.5 eV of the Fermi level the density of states, per eV and atom and averaged over about 0.1 eV, is highest (1.06) at +1.45 eV. Within 1.5 eV of the Fermi level it is lowest (0.056) at −0.10 eV.", "The remaining notes are on the crystal's structure and ground state.", "The crystal lies 44 meV per atom above another structure of this formula, one built by analogy with a form of Zr₂SbP, in space group P6_3/mmc."]}, "run_times": {"this_property": ["Our DFT code, r²SCAN single point with density of states (4 atoms, 11×11×11 k-mesh, 20×20×20 k-mesh for the density of states): 20 s on 16 vCPUs (AMD EPYC)."]}}